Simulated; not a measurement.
{"series": "A molecule breaks one of a surface atom's bonds (the etchant: H₂O₂; the proton's relay: none; the atom's end groups: F; the atom's bonds to the solid: 3; the kind of bond: one to the solid)", "what_changes": "the surface and its site, and where an atom has unlike bonds the one that breaks", "about": "These values are gathered from the members' own records, and the series may have further members that aren't given here. A pair of members is compared in the methods that have both. The methods disagree on it if two put it in opposite orders, each by more than any stated margin, and it's otherwise too close to tell if one is within that margin. Signs are counted likewise. A percentage is null where the mean size is within the margin. Agreement between methods doesn't show that they're right.", "quantities": [{"quantity": "the reaction energy, in eV", "methods_and_checks": ["Plane-wave PAW DFT on slabs in VASP 6.6.1, with no zero-point terms. A learned potential proposed the structures, r²SCAN+rVV10 converged them, and any other method is a single point on those. Where 17 saddles from the same search were set against experiments, mostly for small molecules on silicon and metals, r²SCAN+rVV10's energy from the gas was off by 0.38 eV on average (70% of their mean size), and too low in 16. Against seven measured activation energies of eliminations from silanes, halodisilanes and germanes in the gas, r²SCAN+rVV10 with zero-point terms was off by 0.18 eV on average (8%), and missed our mark on the changes between like reactions (0.28 eV off, or about 100% of their mean size). On those molecules ωB97M-V (7%) and CCSD(T) (5%) met our marks. The highest step of one atom's removal didn't predict the measured activation energies of eight whole etches of Si and SiO₂, and missed our mark. Three of those, all by halogens or their atoms, had a stage for which no path to a stable product was found, and the other five were off by 0.8 eV on average (about 80%). These checks, and any counts of repeated searches, are from calculations in our DFT code, another code. The quickest 26 of 28 steps that were searched afresh in both codes had the same sort of outcome, though in one a search found only a part of the path. Their r²SCAN+rVV10 barriers and other energies differed by a mean 0.018 eV (under 2%), and by at most 0.05 eV but for two reaction energies (0.13 and 0.28 eV), whose searches probably found different products. The other 2 weren't compared. RPBE has no dispersion term, so can put a state that dispersion binds, as it does a large adsorbed molecule, far too high. The methods' agreement is therefore also counted without it."], "members": [{"member": "Si(110), with one H on each top Si atom; site 1; (*Si)(*SiH)₂SiF; bond to *Si (a back bond)", "note": "Its own record lists a doubt. A search for the etchant's first reaction there has a record of its own.", "r²SCAN+rVV10": -4.86, "HSE06-D3(BJ)": -4.62, "rev-vdW-DF2": -4.53, "RPBE": -3.88}, {"member": "Si(110), with one H on each top Si atom; site 1; (*Si)(*SiH)₂SiF; bond to *SiH (a chain bond)", "note": "Its own record lists a doubt. A search for the etchant's first reaction there has a record of its own.", "r²SCAN+rVV10": -4.27, "HSE06-D3(BJ)": -4.08, "rev-vdW-DF2": -3.91, "RPBE": -3.03}], "agreement": {"margin": 0.03, "all methods but RPBE": {"on_each_member's_sign": {"agree": 2, "disagree": 0}, "on_each_pair's_order": {"agree": 1, "disagree": 0}}, "all methods": {"on_each_member's_sign": {"agree": 2, "disagree": 0}, "on_each_pair's_order": {"agree": 1, "disagree": 0}}, "HSE06-D3(BJ) against r²SCAN+rVV10": {"on_each_member's_sign": {"agree": 2, "disagree": 0}, "on_each_pair's_order": {"agree": 1, "disagree": 0}, "mean_difference": 0.215, "mean_absolute_difference_as_percent_of_the_mean_size": 4.7, "mean_absolute_difference_in_changes_between_members_as_percent_of_their_mean_size": 8.5}, "rev-vdW-DF2 against r²SCAN+rVV10": {"on_each_member's_sign": {"agree": 2, "disagree": 0}, "on_each_pair's_order": {"agree": 1, "disagree": 0}, "mean_difference": 0.345, "mean_absolute_difference_as_percent_of_the_mean_size": 7.6, "mean_absolute_difference_in_changes_between_members_as_percent_of_their_mean_size": 5.1}, "RPBE against r²SCAN+rVV10": {"on_each_member's_sign": {"agree": 2, "disagree": 0}, "on_each_pair's_order": {"agree": 1, "disagree": 0}, "mean_difference": 1.11, "mean_absolute_difference_as_percent_of_the_mean_size": 24.3, "mean_absolute_difference_in_changes_between_members_as_percent_of_their_mean_size": 44.1}}}]}